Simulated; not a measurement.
{"formula": "Pd3Cu2Au3", "space_group": "Pmmm", "property": "plasma frequency and Fermi velocity", "method": {"name": "r²SCAN", "program": "The DFT code and BoltzTraP2 26.3.1", "known_error": "In our tests on 28 metals, its plasma frequencies missed the measured ones by 13% in the median and were mostly too high, most of all in the magnets Fe and FeSn, at 1.7 and 2.6 times the measured."}, "notes": ["BoltzTraP2 interpolated the bands from 1956 irreducible k-points. The sums over the Fermi surface are at 300 K, without spin–orbit coupling. The plasma frequency is Drude's, unscreened. All electrons are taken to have one mean free path λ, which isn't calculated. Correlations that make electrons heavier are left out."], "values": {"plasma_frequency_eV": 6.11, "rms_fermi_velocity_1e5_m_per_s": 7.79, "resistivity_times_mean_free_path_1e-16_ohm_m2": 11.0, "lowest_plasma_frequency_eV": 5.87, "highest_plasma_frequency_eV": 6.4, "resistivity_times_mean_free_path_along_best_axis_1e-16_ohm_m2": 10.4, "resistivity_times_mean_free_path_along_worst_axis_1e-16_ohm_m2": 11.4}, "structure": {"cell": {"a": 3.922, "b": 3.941, "c": 7.827}, "sites": [["Pd", "1a", 0, 0, 0], ["Pd", "1c", 0, 0, 0.5], ["Pd", "1f", 0.5, 0.5, 0], ["Cu", "2r", 0, 0.5, 0.2446], ["Au", "1h", 0.5, 0.5, 0.5], ["Au", "2s", 0.5, 0, 0.2463]], "relaxed_in": "r²SCAN", "starting_structure": "a calculated one from the Alexandria database"}, "ground_state": {"method": "r²SCAN", "program": "dft", "energy_above_hull_meV_per_atom": 35, "magnetic_order": "none"}, "notes_on_the_results": {"notes": ["The plasma frequency is 6.40 eV along c, 6.05 along b and 5.87 along a, with a root mean square of 6.11. On their own k-mesh, these sums have 0.36 states per eV and atom at the Fermi level.", "The resistivity times λ is 10.4 × 10⁻¹⁶ Ω m² along c, 11.2 along b and 11.4 along a, with a harmonic mean of 11.0.", "The remaining notes are on the crystal's structure and ground state.", "The crystal lies 35 meV per atom above another structure of this formula, one from OQMD in space group Immm."]}, "run_times": {"this_property": ["r²SCAN single point with band energies (8 atoms, 392 k-points, bands at 117 k-points): 29 s on 4 vCPUs (Intel Xeon).", "r²SCAN single point with band energies, 7 runs (8 atoms, 392 k-points): from 19 s (bands at 320 k-points) to 32 s (bands at 978 k-points) on 16 vCPUs (Intel Xeon), summing to 2.9 min.", "BoltzTraP2, band interpolation and Boltzmann transport, 4 runs (8 atoms, 7 bands): from 12 s (294 irreducible k-points) to 45 s (1,956 irreducible k-points) on 4 vCPUs (AMD EPYC), summing to 96 s.", "Together these used 54 vCPU-minutes."]}}